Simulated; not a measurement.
{"formula": "TaPd6Te", "space_group": "P4/mmm", "property": "optical response and colour of a metal", "method": {"name": "r²SCAN", "program": "dft", "known_error": "In our tests on 21 metals, its reflectance near 633 nm missed the measured one by 4 percentage points in the median, but by 19 to 28 in copper, TiN and AuAl₂, and in an earlier test by 38 in VN."}, "notes": ["The spectrum is that of independent particles, without local fields or spin–orbit coupling. The free electrons' damping isn't calculated, but taken as 0.1 eV. The transitions between bands are smeared by 0.1 eV, and their lifetimes, which would smooth peaks and dips, are left out.", "A reflectance is a flat surface's at normal incidence, and the colour is that of its mirror reflection in daylight. They and ε are means over polarisations. The film is free-standing and has that mean ε, and the sunlight is AM1.5G. The sphere is far smaller than the wavelength, and a value for a range is a mean over photon energy.", "The lowest plasmon is taken as the first energy at which ε₁ rises through zero with an ε₂ under 2, or under 5 if that zero is sharp. The strongest peak of energy loss can lie far higher. Over 8 eV ε₁ often grazes zero, so the plasmon can be many eV wide, and another zero could have counted. Its energy hasn't been tested against measurement."], "values": {"unscreened_plasma_energy_of_free_electrons_eV": 3.9, "least_unscreened_plasma_energy_over_polarisations_eV": 3.73, "polarisation_of_plasmon_and_onset": "none, as they are those of the mean ε", "lowest_plasmon_eV": 12.1, "interband_onset_eV": null, "reflectance_percent": {"450 nm": 52, "550 nm": 58, "633 nm": 56, "650 nm": 56}, "permittivity_at_633_nm": {"ε1": 6.6, "ε2": 28}, "interband_ε2": {"0.5 eV": 55, "0.75 eV": 23, "1 eV": 18, "1.25 eV": 22, "1.5 eV": 28, "2 eV": 27, "3 eV": 20, "5 eV": 8.2}, "colour_CIELAB": {"L*": 80, "a*": -3, "b*": 3, "C*": 4}, "sunlight_absorbed_by_an_opaque_piece_percent": 44, "daylight_through_a_10_nm_film_percent": 16, "width_of_hyperbolic_range_eV": 0.0, "absorption_of_a_small_sphere_in_water_um2_per_um3": {"400 to 700 nm": 11, "700 to 1350 nm": 4.2}, "mean_interband_ε2_from_800_to_2500_nm": 25}, "structure": {"cell": {"a": 3.969, "c": 8.208}, "sites": [["Ta", "1a", 0, 0, 0], ["Pd", "1c", 0.5, 0.5, 0], ["Pd", "1d", 0.5, 0.5, 0.5], ["Pd", "4i", 0, 0.5, 0.2279], ["Te", "1b", 0, 0, 0.5]], "relaxed_in": "r²SCAN", "starting_structure": "a calculated one from the Alexandria database"}, "ground_state": {"method": "r²SCAN", "program": "dft", "energy_above_hull_meV_per_atom": 47, "magnetic_order": "none"}, "notes_on_the_results": {"notes": ["The free electrons' plasma energy is 3.90 eV (4.0 across c and 3.7 along c). The mean ε₁ first rises through zero at 0.89 eV, but with an ε₂ of 20 that is too damped to count as a plasmon. The lowest zero that is sharp, or has little loss, is the plasmon at 12.10 eV.", "Up to 8 eV, the mean ε₂ of the transitions between bands has a local peak of 29 at 1.8 eV. It is already over 1 at 0.3 eV, the lowest energy that is looked at, so no onset is given. A clear window, in which it stays under 1 just above the plasmon, is looked for only where the plasmon lies under 5 eV.", "At 633 nm, depending on the polarisation, it reflects 57% across c and 54% along c, a contrast of 2 points by the unrounded values.", "The absorption of a small sphere of it in water has no strong, clear peak between 0.5 and 5 eV, but rises to 65 μm² per μm³ by 5 eV. The sphere's plasmon needs ε₁ near −3.5 and a small ε₂.", "From 0.75 eV to 1.04 eV, ε₁ is negative for one polarisation and positive for another, and that is the widest of several such stretches. But to count as hyperbolic it has to be larger in size than ε₂ in both, and no such range is 0.05 eV wide. Within that stretch it comes nearest at 0.83 eV, where ε is −12 + 25i across c and 7.4 + 16i along c."]}, "run_times": {"this_property": ["r²SCAN single point with independent-particle optics (8 atoms, 486 k-points, 145 bands, k·p interpolation between the k-points): 94 s on 4 vCPUs (AMD EPYC)."]}}